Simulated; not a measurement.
{"formula": "V6W3Ru", "space_group": "P2_1/m", "property": "plasma frequency and Fermi velocity", "method": {"name": "r²SCAN", "program": "The DFT code and BoltzTraP2 26.3.1", "known_error": "In our tests on 28 metals, its plasma frequencies missed the measured ones by 13% in the median and were mostly too high, most of all in the magnets Fe and FeSn, at 1.7 and 2.6 times the measured."}, "notes": ["The sums over the Fermi surface are at 300 K, without spin–orbit coupling. The plasma frequency is Drude's, unscreened. All electrons are taken to have one mean free path λ, which isn't calculated. Correlations that make electrons heavier are left out."], "caution": "Some of these results are doubtful; see the notes after them.", "values": {"plasma_frequency_eV": 5.0, "rms_fermi_velocity_1e5_m_per_s": 4.78, "resistivity_times_mean_free_path_1e-16_ohm_m2": 10.3, "lowest_plasma_frequency_eV": 4.79, "highest_plasma_frequency_eV": 5.32, "resistivity_times_mean_free_path_along_best_axis_1e-16_ohm_m2": 9.21, "resistivity_times_mean_free_path_along_worst_axis_1e-16_ohm_m2": 11.0}, "structure": {"cell": {"a": 7.423, "b": 4.303, "c": 9.083, "beta": 105.77}, "sites": [["V", "2e", 0.0483, 0.25, 0.3978], ["V", "2e", 0.149, 0.25, 0.7014], ["V", "2e", 0.2456, 0.25, 0.9986], ["V", "2e", 0.4495, 0.25, 0.6019], ["V", "2e", 0.653, 0.25, 0.198], ["V", "2e", 0.854, 0.25, 0.8024], ["W", "2e", 0.3489, 0.25, 0.2993], ["W", "2e", 0.5484, 0.25, 0.8991], ["W", "2e", 0.7543, 0.25, 0.4995], ["Ru", "2e", 0.9496, 0.25, 0.0999]], "relaxed_in": "r²SCAN", "starting_structure": "a calculated one from the Alexandria database"}, "ground_state": {"method": "r²SCAN", "program": "dft", "energy_above_hull_meV_per_atom": 20, "magnetic_order": "none"}, "notes_on_the_results": {"notes": ["The plasma frequency is 5.32 eV at 10° from a, 4.88 along b and 4.79 at 10° from the normal to the ab plane, with a root mean square of 5.00. On their own k-mesh, these sums have 0.58 states per eV and atom at the Fermi level.", "The resistivity times λ is 9.21 × 10⁻¹⁶ Ω m² at 11° from a, 10.8 along b and 11.0 at 11° from the normal to the ab plane, with a harmonic mean of 10.3.", "A check of the slopes at some points suggests that the interpolation makes the plasma frequency about 4% too low."]}, "run_times": {"this_property": ["r²SCAN single point with band energies, 33 runs (20 atoms, 168 k-points): from 25 s (bands at 215 k-points) to 2.1 min (bands at 718 k-points) on 16 vCPUs, summing to 46 min.", "BoltzTraP2, band interpolation and Boltzmann transport, 4 runs (20 atoms, 15 bands): from 5 s (80 irreducible k-points) to 13 s (1,441 irreducible k-points) on 4 vCPUs (AMD EPYC), summing to 28 s.", "BoltzTraP2, band interpolation and Boltzmann transport, 2 runs (20 atoms, 15 bands): 47 s (4,061 irreducible k-points) and 8.4 min (11,484 irreducible k-points) on 32 vCPUs (Intel Xeon).", "Together these used 17 vCPU-hours."]}}